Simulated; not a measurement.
{"formula": "Zr3GeN", "space_group": "Cmcm", "property": "surface energy and work function", "of": {"face": "(0 0 1)", "terminations": ["ZrGe, with Zr at 1.71 Å beneath it as cut", "Zr, with N at 0.45 Å beneath it as cut"]}, "method": {"name": "r²SCAN on a slab", "program": "dft", "known_error": "In our r²SCAN tests, work functions were 0.2 eV too low on average and up to 0.7 (37 faces of 16 crystals), and five elements' mean surface energies within 21% of measurement; compounds' are untested."}, "notes": ["The surface stress is rough: in our test on one face of a metal, it went from 0.8 to 1.9 N/m with the mesh and the thickness.", "The cut breaks 25.6 Zr–Zr (3.22 to 3.42 Å), 15.3 Zr–Ge (2.81 to 2.92 Å) and 5.1 Zr–N (2.26 Å) bonds per nm², for the two new faces together.", "The slab's two sides differ, so its energy and stress are their means, and any pair of numbers is in the order of the terminations.", "The slab is bare and stoichiometric. A learned potential (PET-OMat) chose its cut and starting positions, from which r²SCAN relaxed it, with its middle held. A reconstruction may have been missed, and no other thickness was tried."], "values": {"mean_surface_energy_J_per_m2": 2.18, "work_function_eV": [3.75, 3.37], "mean_tensile_surface_stress_averaged_over_directions_N_per_m": 2.7, "outer_atoms_move_out_from_slab_middle_A": [{"Zr": -0.12, "Ge": 0.02}, {"Zr": -0.1}]}, "structure": {"cell": {"a": 3.501, "b": 11.17, "c": 8.637}, "sites": [["Zr", "4c", 0, 0.0583, 0.25], ["Zr", "8f", 0, 0.3706, 0.052], ["Ge", "4c", 0, 0.7475, 0.25], ["N", "4a", 0, 0, 0]], "relaxed_in": "r²SCAN", "starting_structure": "a calculated one from the Alexandria database", "slab": {"atoms": 20, "thickness_A": 17.3, "surface_cell": {"a": 3.5, "b": 5.85, "gamma": 72.6}}}, "ground_state": {"method": "r²SCAN", "program": "dft", "energy_above_hull_meV_per_atom": 0, "magnetic_order": "none"}, "run_times": {"this_property": ["The learned potential PET-OMat, first guess at the structure, which DFT may not use (10 atoms): 10 s on 4 vCPUs (AMD EPYC).", "The learned potential PET-OMat, screening and relaxations of candidate slabs, 3 runs (at most 112 atoms): from 21 s (1 face) to 2.6 min (13 faces) on 16 vCPUs, summing to 3.4 min.", "r²SCAN relaxation in a fixed cell (50 atoms, 25 k-points, cell with vacuum, 6 steps): 50 s on 16 vCPUs (AMD EPYC).", "r²SCAN single point, 3 runs: from 80 s (10 atoms, 1,456 k-points) to 6.0 min (50 atoms, 56 k-points, cell with vacuum) on 4 vCPUs (Intel Xeon), summing to 9.0 min.", "r²SCAN relaxation in a fixed cell, 2 runs (cell with vacuum, 6 steps): 59 s (20 atoms, 121 k-points) and 60 s (60 atoms, 20 k-points) on 16 vCPUs (AMD EPYC).", "r²SCAN single point, 3 runs: from 45 s (60 atoms, 35 k-points, cell with vacuum) to 55 s (20 atoms, 256 k-points, cell with vacuum) on 16 vCPUs (AMD EPYC), summing to 2.5 min.", "Together these used 2.9 vCPU-hours.", "These runs were for 3 cuts of its faces together."]}}